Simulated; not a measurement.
{"formula": "InGaF4", "space_group": "Cmcm", "property": "point defect", "of": {"defect": "Ga vacancy"}, "method": {"name": "r²SCAN supercell at one k-point, searched from several starting structures in PBEsol, corrected for its size, and set against HSE06's band edges", "program": "VASP 6.6.1, with our DFT code for the band edges and the permittivity, and pydefect 0.10.1 for the correction"}, "notes": ["Charges from +1 to −3 were calculated, in a supercell of 60 atoms whose images lie 10.2 Å apart. There, at one mean-value k-point, away from Γ, VASP relaxed 14 defect structures with PBEsol, and then, with r²SCAN, the best at each charge that the defect held. A relaxation stops, often at its first step in the second functional, once it is predicted to gain under 4 meV more in the first or 8 meV in the second, and that gain is counted. One that runs out of steps may have up to 50 meV left. The size correction (after Kumagai and Oba) uses a static permittivity of 11 to 48 by axis.", "The remaining notes are on the crystal's structure and ground state.", "The gap of a halide in r²SCAN is typically 25 to 35% too narrow, by our tests."], "caution": "Some of these results are doubtful; see the notes after them.", "structure": {"cell": {"a": 3.829, "b": 13.172, "c": 7.503}, "sites": [["In", "4c", 0, 0.2729, 0.25], ["Ga", "4a", 0, 0, 0], ["F", "4b", 0, 0.5, 0], ["F", "4c", 0, 0.0336, 0.25], ["F", "8f", 0, 0.1372, 0.5527]], "relaxed_in": "r²SCAN", "starting_structure": "a calculated one, made by putting other elements into a structure from the Materials Project or the Crystallography Open Database and relaxing it with the learned potential PET-OMat"}, "values": {"stable_charges": null, "transition_levels": null, "formation_energy_with_fermi_level_at_valence_band_top_eV": null, "formation_energy_with_fermi_level_in_mid_gap_eV": null}, "ground_state": {"method": "r²SCAN", "program": "our DFT code", "energy_above_hull_meV_per_atom": 29, "magnetic_order": "none"}, "notes_on_the_results": {"notes": ["The band edges are HSE06's, by our DFT code, 3.7 eV apart. Aligned by the mean electrostatic potential, HSE06's valence-band top lies 0.32 eV below r²SCAN's, and its conduction-band bottom 0.38 eV above r²SCAN's, whose gap is 2.97 eV with the supercell's settings. Unless it is said below, a deep level stays put while those edges move, so its depth changes by that edge's shift.", "The defect's levels aren't settled, since at a charge of −1 and −3 the whole cell rearranged. Started from the same rearrangement, the perfect supercell falls by 0.22 eV in PBEsol, so at the search's rough settings the crystal itself isn't stable.", "These further numbers aren't settled. States at a charge of −1 and −3 aren't counted, since the whole cell rearranged. If they are counted, then by r²SCAN's own states, at −1 and −3, (−1/−3) lies 1.72 eV below the conduction-band bottom. A rearranged cell's energy may include the 0.22 eV that the perfect supercell gains too. The formation energy in mid-gap is then 1.66 eV, under the conditions of growth that favour the defect most.", "The remaining notes are on the crystal's structure and ground state.", "The crystal lies 29 meV per atom above another structure of this formula, one from OQMD in space group C2/c."], "on_the_method": {"known_error": "This sort of defect wasn't checked systematically, but donors' levels deeper than 0.1 eV were 0.4 eV from measured ones on average, and anion vacancies' 0.6 eV; formation energies were 0.5 eV off for Schottky and Frenkel pairs, nearly all in halides, and a like calculation of neutral oxygen vacancies was 0.8 eV off."}}, "run_times": {"this_property": ["Our DFT code, r²SCAN single point, 2 runs (12 atoms): 7 s (48 k-points) and 14 s (240 k-points) on 4 vCPUs (AMD EPYC).", "Our DFT code, HSE06 single point with band energies (12 atoms, 48 k-points, bands at 3 k-points): 48 s on 16 vCPUs (AMD EPYC).", "Our DFT code, r²SCAN single point with band energies (12 atoms, 108 k-points, bands at 4 k-points): 10 s on 4 vCPUs (AMD EPYC).", "Our DFT code, r²SCAN DFPT Γ-point phonons, permittivity and Born charges with their ground state (12 atoms, 48 k-points, further k-points of its own for the field's response): 24 s on 16 vCPUs (AMD EPYC).", "pydefect, finite-size charge corrections, 19 runs: 2 to 3 s each on 4 vCPUs (AMD EPYC), summing to 39 s.", "Its runs, timed or not, include those on the perfect crystal, and any on an element, but not those behind its hull of competing phases."]}}